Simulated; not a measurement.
{"formula": "AuSc4TeSe2", "space_group": "P2/m", "property": "Mössbauer parameters", "of": {"nucleus": "197Au"}, "method": {"name": "r²SCAN", "program": "dft", "known_error": "Those of linear gold(I) were 11 to 38% too small, and those of square-planar gold(III) up to 1.9 mm/s off, most of all where the measured one is near zero."}, "notes": ["Spin–orbit coupling is left out, which can move the gradients at and beside Au and Te. In our tests it moved some heavy elements' by next to nothing, and Bi's in Bi₂Se₃ by over half.", "The line was fitted to shifts from −1.47 to +2.45 mm/s, so one outside that range may be further off."], "values": {"sites": {"Au": {"isomer_shift_mm_per_s": null, "quadrupole_splitting_mm_per_s": -3.03, "Vzz_1e21_V_per_m2": -27.2, "asymmetry": 0.55, "Vzz_axis": "at 45° to its shortest bond (to Sc)"}}}, "structure": {"cell": {"a": 6.827, "b": 3.855, "c": 7.035, "beta": 108.05}, "sites": [["Au", "1a", 0, 0, 0], ["Sc", "2m", 0.2282, 0, 0.7342], ["Sc", "2n", 0.2382, 0.5, 0.2534], ["Te", "1e", 0.5, 0.5, 0], ["Se", "1f", 0, 0.5, 0.5], ["Se", "1g", 0.5, 0, 0.5]], "relaxed_in": "r²SCAN", "starting_structure": "a calculated one from the Alexandria database"}, "ground_state": {"method": "r²SCAN", "program": "dft", "energy_above_hull_meV_per_atom": 80, "magnetic_order": "none"}, "notes_on_the_results": {"notes": ["The parameters are for atoms at rest. Velocities are for the γ ray of 77.3 keV. The splitting has the sign of eQVzz, for the ground level's tabulated quadrupole moment Q of +547 mb (Stone, IAEA, INDC(NDS)-0833, 2021).", "At Au the isomer shift comes out as +7.84 mm/s.", "By Löwdin's projections in the DFT code, Au's d orbitals hold 9.58 electrons, and dxy + dx²−y² − (dxz + dyz)/2 − dz² is +0.03, with z along the axis of Vzz. These counts move charge from anions to cations, so they compare only between sites with like neighbours, and to about 0.03 electron. A positive imbalance makes Vzz more positive, but uneven p orbitals, which aren't counted, often outweigh it.", "The isomer shift is against a source in Pt, from the density at the nucleus by a straight line that is fitted to the measured shifts of 12 sites. It misses those by nearly a fifth of their range, so the shift isn't given as a value."]}, "run_times": {"this_property": ["r²SCAN single point with electric field gradients (8 atoms, 2,200 k-points): 2.7 min on 16 vCPUs (Intel Xeon).", "r²SCAN single point with electric field gradients on a coarser k-mesh as a check (8 atoms, 1,080 k-points): 2.5 min on 4 vCPUs (Intel Xeon).", "r²SCAN single point (8 atoms, 490 k-points): 15 s on 16 vCPUs (AMD EPYC).", "Together these used 58 vCPU-minutes."]}}